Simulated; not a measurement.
{"formula": "WTe3O12", "space_group": "P2", "property": "elastic stiffness", "method": {"name": "r²SCAN, from the stresses under strains of about 1% with the atoms relaxed, at 0 K", "program": "dft", "known_error": "In our tests of r²SCAN on semiconductors and insulators without moments, the bulk modulus was typically 6% from the measured one (167 crystals), and the shear modulus 4%, mostly too high (57)."}, "notes": ["The constants are the independent ones, in Voigt's notation, with x along a and y in the plane of a and b.", "The first three moduli are a polycrystal's, as Hill's means of Reuss's and Voigt's bounds, and they give the sound speeds and the Debye temperature. The hydrostatic bulk modulus is a single crystal's, in the limit of zero pressure. The minimum conductivity is Cahill's estimate of what vibrations alone would carry in the same solid fully disordered, at high temperature, and isn't the crystal's.", "An elastically stable crystal can still have unstable vibrations.", "The values leave out spin–orbit coupling.", "The remaining notes are on the crystal's structure and ground state.", "The gap in r²SCAN is typically 20 to 30% too narrow, by our tests."], "values": {"bulk_modulus_GPa": 83.2, "shear_modulus_GPa": 38.5, "young_modulus_GPa": 100, "poisson_ratio": 0.3, "elastically_stable": true, "elastic_constants_GPa": {"C11": 89.5, "C12": 53.9, "C13": 25.6, "C22": 198, "C23": 103, "C33": 199, "C44": 56.0, "C55": 19.2, "C66": 37.8, "C15": -0.3, "C25": -6.3, "C35": -1.1, "C46": -10.1}, "density_g_per_cm3": 5.94, "hydrostatic_bulk_modulus_GPa": 72.0, "bulk_modulus_bounds_GPa": [72.0, 94.5], "shear_modulus_bounds_GPa": [34.1, 42.9], "universal_anisotropy_index": 1.6, "bulk_over_shear_modulus": 2.16, "young_moduli_along_x_y_z_GPa": [74.7, 124, 146], "linear_compressibilities_along_x_y_z_per_TPa": [9.82, 0.61, 3.45], "longitudinal_sound_speed_km_per_s": 4.76, "transverse_sound_speed_km_per_s": 2.55, "mean_sound_speed_km_per_s": 2.84, "debye_temperature_K": 358, "minimum_lattice_thermal_conductivity_W_per_m_K": 0.98}, "structure": {"cell": {"a": 4.89, "b": 8.403, "c": 5.17, "beta": 92.93}, "sites": [["W", "1a", 0, 0, 0], ["Te", "1b", 0, 0.1882, 0.5], ["Te", "1c", 0.5, 0.6809, 0], ["Te", "1d", 0.5, 0.4995, 0.5], ["O", "2e", 0.2027, 0.1638, 0.1957], ["O", "2e", 0.2094, 0.0283, 0.696], ["O", "2e", 0.2535, 0.3472, 0.6345], ["O", "2e", 0.2573, 0.8445, 0.1041], ["O", "2e", 0.285, 0.5204, 0.177], ["O", "2e", 0.2918, 0.6657, 0.675]], "relaxed_in": "r²SCAN", "starting_structure": "a calculated one from the Alexandria database"}, "ground_state": {"method": "r²SCAN", "program": "dft", "energy_above_hull_meV_per_atom": 73, "magnetic_order": "none"}, "notes_on_the_results": {"notes": ["The remaining notes are on the crystal's structure and ground state.", "Another structure of this formula, one from the Materials Project in space group P-1, lies 62 meV per atom below the crystal."]}, "run_times": {"this_property": ["r²SCAN relaxation in a fixed cell for the elastic constants, 9 runs (16 atoms, 90 k-points): from 13 s (4 steps) to 33 s (8 steps) on 16 vCPUs (AMD EPYC), summing to 3.6 min."]}}